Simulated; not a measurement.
{"subject": "Diffusion of one B adatom on Re(0001)", "series": ["Adatoms on Re(0001), in which the adatom changes", "B adatoms on metals' close-packed faces, in which the substrate's metal changes"], "substrate": "The cell has Re₆₄ and one adatom, in 11.01 × 11.01 Å at 60°, and is 22.2 Å high. It was cut from the hcp crystal (a = 2.752 Å in r²SCAN+rVV10, and r²SCAN+rVV10's c/a of 1.618), with close-packed rows along x, and its lowest 32 atoms are held. The clean slab was relaxed in each semilocal method, also from one random shake, which found nothing lower by over 0.02 eV. No other reconstruction was tried, whatever the real face does.", "method": {"r²SCAN+rVV10": "Plane-wave PAW in the DFT code, with a cutoff of 450 eV (the middle of a smooth one), 3 × 3 k-points centred on Γ, Gaussian smearing of 0.15 eV extrapolated to zero, and a dipole correction. Sites and saddles were run without spin, unless a test of each found a lower magnetic state. Each site and saddle is converged to 0.03 eV/Å on DFT's own forces, and each saddle's DFT curvature along its path is negative or nearly zero, unless a doubt says otherwise. Forces had an SCF tolerance of 1e-6 eV an atom, which is looser than the default. Each energy had the default, and the program's search for lower electronic states.", "PBEsol": "Converged in the same way at its own lattice constant (-0.0%), with a cutoff of 420 eV. Its points began at r²SCAN+rVV10's, and it had no search of its own for other sites or paths.", "RPBE": "Converged in the same way at its own lattice constant (+1.2%), with a cutoff of 420 eV. Its points began at r²SCAN+rVV10's, and it had no search of its own for other sites or paths.", "search": "The learned potential PET-MAD-S v1.6.0, corrected to this case's 13 r²SCAN+rVV10 points, proposed the structures. From 6 unlike places it found 2 sites and traced 2 paths between sites. Exchange with the surface's atoms isn't covered. Every energy here is DFT's, but which sites a saddle joins, and the stability of each point in other directions, rest on that corrected potential.", "left_out": "The energies have no zero-point or thermal part, and no spin–orbit coupling. The cell is neutral, and the surface has no defects but those named."}, "known_errors": ["Against 87 measured barriers on flat faces, mostly of metals, r²SCAN+rVV10's median error is 26% (0.08 eV), more often too high than too low, which misses our mark of 20%. Between cases that share an adatom or a substrate and differ by over 0.1 eV, it has the right order in 169 of 186 pairs, with a mean error of 47% of the mean difference. The measurements have errors too, and those of different laboratories sometimes differ severalfold. On the 67 that all three have, the median errors are 25% in r²SCAN+rVV10, 26% in PBEsol and 19% in RPBE.", "Against 26 measured adsorption energies of metal atoms, nearly all on metals, r²SCAN+rVV10's median error is 26% (0.53 eV; always guessing the measured median gives 15%), and it binds too strongly in 21. That misses our mark of 10%.", "A harder search from other starts, begun on another potential, was made for 24 random cases of this sort. It changed none of 31 barriers by over 0.03 eV, and 2 more had a value in only one of the searches. Rearranged structures are only met by chance, and it met one over 0.1 eV below the usual search's lowest in 1 of those cases. In one its lowest site was 1.6 eV (20%) higher.", "In 15 random cases on flat metals, two more layers with a finer k-mesh and more vacuum changed barriers by a mean of 0.01 eV (2% of their mean size) and at most 0.03 eV, and adsorption energies by a mean of 0.04 eV (1% or less of their mean size) and at most 0.14 eV. In 1 case the larger cell gave no barrier. In one more the two cells' lowest sites were unlike structures, 2.8 eV apart.", "In 11 random cases on flat metals, a wider cell changed barriers by a mean of 0.01 eV (3% of their mean size) and at most 0.07 eV, and adsorption energies by a mean of 0.04 eV (1% of their mean size) and at most 0.11 eV. In one more the two cells' lowest sites were unlike structures, 1.1 eV apart."], "meanings": "An adsorption energy is from the clean slab and the free atom, and is negative where the atom binds. A barrier for hopping is the highest saddle on the lowest route that was found from the adatom's lowest site to a copy of it, less that site's energy. A structure counts as rearranged, and not as a site, if an atom of the slab has left its place, or if the adatom lies over 2 Å below where it would touch the slab from above (by covalent radii).", "energies_eV": {"barrier for hopping, in the easiest direction": {"r²SCAN+rVV10": 0.515, "PBEsol": 0.48, "RPBE": 0.473}, "adsorption energy": {"r²SCAN+rVV10": -6.419, "PBEsol": -6.629, "RPBE": -5.833}}, "agreement_between_methods": ["The barrier for hopping spans 0.042 eV among these 3 methods, or 9% of their mean size.", "The adsorption energy spans 0.796 eV among these 3 methods, or 13% of their mean size.", "They agree on the sign of each energy that more than one of them gives."], "rates_per_second": {"about": "At 25, 100, 250 and 400 °C, for crossing one copy of that saddle from the site that its barrier counts from, by transition-state theory with no tunnelling or recrossing. Every method takes r²SCAN+rVV10's prefactors, which treat the adatom alone, on a held slab, as a quantum harmonic oscillator. The prefactors haven't been checked against measurements, and an error of 0.1 eV in a barrier changes a rate 49-fold at 25 °C and 5.6-fold at 400 °C.", "hopping, in the easiest direction": {"prefactor": "9.1e12, 9.1e12, 9.2e12, 9.2e12 (from vibrations of 13.5, 13.5 and 18.4 THz at the site, and 18.6 and 19.6 THz across the saddle)", "r²SCAN+rVV10": "1.8e4, 1.0e6, 1.0e8, 1.3e9", "PBEsol": "7.0e4, 3.0e6, 2.2e8, 2.3e9", "RPBE": "9.2e4, 3.7e6, 2.5e8, 2.6e9", "fastest_over_slowest": "5.1, 3.7, 2.5, 2.1"}}, "routes_in_r²SCAN+rVV10": {"barrier for hopping, in the easiest direction": "Routes of this height span the whole plane. On the corrected potential one of them has 2 moves, of 1.6 and 1.6 Å, and advances by (-1.4, 2.4) Å."}, "sites_and_saddles_in_r²SCAN+rVV10": {"lowest site": {"place": "an fcc hollow (above no atom of the second layer)", "nearest_neighbours_A": "3 Re at 2.08", "height_over_the_clean_slab's_outermost_atom_A": 1.33, "most_displaced_atom_of_the_slab": "Re, by 0.11 Å", "adatom's_Bader_charge_e": -0.38, "adatom's_Hirshfeld_moment_muB": 0.0, "change_in_the_work_function_eV": 0.04, "atoms_around_the_adatom_A": "B 0.00 0.00 0.00; Re -1.44 0.83 -1.24; Re 0.00 -1.66 -1.24; Re 1.44 0.83 -1.24; Re 0.00 3.18 -1.34; Re -2.75 -1.59 -1.34; Re 2.75 -1.59 -1.34; Re -1.37 -0.79 -3.37; Re 0.00 1.58 -3.37; Re 1.37 -0.79 -3.37"}, "saddle of the hop": {"energy_over_the_lowest_site_eV": 0.515, "place": "a bridge", "nearest_neighbours_A": "2 Re at 2.00", "height_over_the_clean_slab's_outermost_atom_A": 1.33, "most_displaced_atom_of_the_slab": "Re, by 0.17 Å", "adatom's_Bader_charge_e": -0.28, "adatom's_Hirshfeld_moment_muB": 0.0, "change_in_the_work_function_eV": 0.08, "adatom's_rough_share_of_the_motion_along_the_path": 0.95, "atoms_around_the_adatom_A": "B 0.00 0.00 0.00; Re -1.54 -0.13 -1.27; Re 1.54 -0.13 -1.27; Re 0.00 2.21 -1.28; Re 0.00 -2.49 -1.27; Re 0.00 0.66 -3.37; Re -2.75 2.26 -1.34; Re 2.76 2.26 -1.34; Re -2.75 -2.53 -1.34; Re 2.76 -2.53 -1.34; Re -1.37 -1.73 -3.41; Re 1.37 -1.73 -3.41"}, "other site 1": {"energy_over_the_lowest_site_eV": 0.377, "place": "an hcp hollow (above an atom of the second layer)", "nearest_neighbours_A": "3 Re at 2.08", "height_over_the_clean_slab's_outermost_atom_A": 1.34, "most_displaced_atom_of_the_slab": "Re, by 0.11 Å", "adatom's_Bader_charge_e": -0.34, "adatom's_Hirshfeld_moment_muB": 0.0, "change_in_the_work_function_eV": 0.08, "atoms_around_the_adatom_A": "B 0.00 0.00 0.00; Re 1.44 -0.83 -1.25; Re 0.00 1.66 -1.25; Re -1.44 -0.83 -1.25; Re 0.00 0.00 -3.34; Re 2.74 1.58 -1.36; Re 0.00 -3.16 -1.36; Re -2.74 1.58 -1.36"}}, "clean_surface": {"work_function_eV": {"r²SCAN+rVV10": 5.11, "PBEsol": 5.07, "RPBE": 4.8}, "top_layer's_d_band_centre_from_the_Fermi_level_eV": {"r²SCAN+rVV10": {"Re": -0.39}}}, "free_atom": {"moment_muB": {"r²SCAN+rVV10": 1.0, "PBEsol": 1.0, "RPBE": 1.0}}, "run_times": ["r²SCAN+rVV10 relaxation of a bulk metal in the DFT code (2 atoms): 15 s on 8 vCPUs (AMD EPYC).", "r²SCAN+rVV10 relaxation of a clean slab (64 atoms): 492 s on 16 vCPUs (AMD EPYC).", "search for sites and paths on the learned potential PET-MAD-S v1.6.0 (65 atoms): 80 s on 8 vCPUs (Intel Xeon).", "r²SCAN+rVV10 single points that steer the search in the DFT code (65 atoms): 16 s on one H100.", "search for sites and paths on the learned potential PET-MAD-S v1.6.0, corrected to the DFT points so far, 2 runs (65 atoms): 128 to 152 s each on 8 vCPUs (AMD EPYC).", "r²SCAN+rVV10 points that settle a minimum, and its search for lower states, in the DFT code, 2 runs (65 atoms): 38 to 43 s each on one H100.", "r²SCAN+rVV10 points that settle a saddle, and its search for lower states, in the DFT code (65 atoms): 59 s on one H100.", "r²SCAN+rVV10 single point of a clean slab, with the search for lower states, in the DFT code (64 atoms): 367 s on 16 vCPUs (AMD EPYC).", "r²SCAN+rVV10 states of a free atom in the DFT code (1 atoms): 117 s on 8 vCPUs (AMD EPYC).", "r²SCAN+rVV10 single points for the adatom's vibrations in the DFT code, 2 runs (65 atoms): 20 s each on one H100.", "PBEsol relaxation of a bulk metal in the DFT code (2 atoms): 9 s on 8 vCPUs (AMD EPYC).", "PBEsol relaxation of a clean slab, 2 runs (64 atoms): 19 to 189 s each on 16 vCPUs (AMD EPYC).", "PBEsol single point of a clean slab, with the search for lower states, in the DFT code (64 atoms): 184 s on 16 vCPUs (AMD EPYC).", "PBEsol states of a free atom in the DFT code (1 atoms): 43 s on 8 vCPUs (AMD EPYC).", "PBEsol points that settle a minimum, and its search for lower states, in the DFT code (65 atoms): 29 s on one H100.", "PBEsol points that settle a saddle, and its search for lower states, in the DFT code (65 atoms): 42 s on one H100.", "RPBE relaxation of a bulk metal in the DFT code (2 atoms): 8 s on 8 vCPUs (AMD EPYC).", "RPBE relaxation of a clean slab, 2 runs (64 atoms): 14 to 177 s each on 16 vCPUs (AMD EPYC).", "RPBE single point of a clean slab, with the search for lower states, in the DFT code (64 atoms): 188 s on 16 vCPUs (AMD EPYC).", "RPBE states of a free atom in the DFT code (1 atoms): 189 s on 8 vCPUs (Intel Xeon).", "RPBE points that settle a minimum, and its search for lower states, in the DFT code (65 atoms): 24 s on one H100.", "RPBE points that settle a saddle, and its search for lower states, in the DFT code (65 atoms): 45 s on one H100."]}